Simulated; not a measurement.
{"formula": "Ni2RhSb6", "space_group": "P-31m", "property": "orbital make-up of the electronic states", "method": {"name": "r²SCAN, with Löwdin's projections of the states", "program": "our DFT code", "known_error": "In our tests on 61 crystals, our DFT code and VASP agreed within 0.05 eV on a centre and 1 point on a share nine times in ten, but another choice of orbitals often changes a share by 10 to 60% of itself, and typically moves a centre by 0.1 eV, or by 0.3 for an early metal's d and 0.7 for a metal's p."}, "notes": ["Our DFT code projects the states on free atoms' orbitals, made orthogonal by Löwdin's method, and our own script averages over energy, so counts and shares are approximate.", "A shell's centre is the mean energy of the middle 80% of its filled states, over all its element's atoms, and its marks are the means around their 10% and 90% points. Its count includes its share of the bonds, so a formally empty shell has one too.", "Energies are from the Fermi level, and states are counted down to −12 eV, or −17 for Sb 5s and Sb 5p. A shell may have gaps between its marks, so its centre is a mean and needn't be a level. Weight in a distant band can pull a mark far out, and the centre too.", "Densities of states are of both spins, and are converged to about 5%, except beside narrow peaks and in dips. Those at the Fermi level are averaged over about 0.1 eV, so beside a steep edge they take in its tail.", "The rest of the states lies in shells that aren't named, such as most elements' outer s, or in no orbital, as between the atoms. Most metals' empty p shells aren't projected on, so their neighbours' counts and shares take in part of that weight.", "These states are calculated without spin–orbit coupling, which would split Sb 5p."], "structure": {"cell": {"a": 6.671, "c": 5.028}, "sites": [["Ni", "2c", "1/3", "2/3", 0], ["Rh", "1b", 0, 0, 0.5], ["Sb", "6k", 0.3541, 0, 0.2622]], "relaxed_in": "r²SCAN", "starting_structure": "a calculated one from the Alexandria database"}, "values": {"filled_shells": {"Ni 3d": {"electrons_per_atom": 8.9, "centre_eV": -2.45, "lower_mark_eV": -3.8, "upper_mark_eV": -1.5}, "Rh 4d": {"electrons_per_atom": 8.4, "centre_eV": -2.71, "lower_mark_eV": -4.9, "upper_mark_eV": -1.4}, "Sb 5s": {"electrons_per_atom": 1.7, "centre_eV": -9.32, "lower_mark_eV": -11.5, "upper_mark_eV": -4.5}, "Sb 5p": {"electrons_per_atom": 3.3, "centre_eV": -3.17, "lower_mark_eV": -7.0, "upper_mark_eV": -0.7}}, "states_at_the_fermi_level_per_eV_per_atom": 0.28, "mean_states_per_eV_per_atom_in_ranges_from_the_fermi_level": {"−1.5 to 0 eV": 0.58, "−0.3 to 0 eV": 0.34, "0 to 0.3 eV": 0.22, "0 to 1.5 eV": 0.33}, "shares_at_the_fermi_level_percent": {"Sb 5p": 73, "Ni 3d": 11, "Rh 4d": 6, "Sb 5s": 4, "the rest": 6}, "states_at_the_fermi_level_per_eV_per_atom_of_its_element": {"Ni 3d": 0.14, "Rh 4d": 0.14, "Sb 5s": 0.018, "Sb 5p": 0.31}}, "ground_state": {"method": "r²SCAN", "program": "our DFT code", "energy_above_hull_meV_per_atom": 54, "magnetic_order": "none"}, "notes_on_the_results": {"notes": ["Within 1.5 eV of the Fermi level the density of states, per eV and atom and averaged over about 0.1 eV, is highest (0.90) at −1.15 eV. Within 1.5 eV of the Fermi level it is lowest (0.17) at +0.30 eV."]}, "run_times": {"this_property": ["Our DFT code, r²SCAN single point with density of states (9 atoms, 252 k-points, 1,872-point k-mesh for the density of states): 22 s on 16 vCPUs (AMD EPYC)."]}}